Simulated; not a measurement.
{"formula": "Y2MgIr4Ge3", "space_group": "P-4m2", "property": "relaxed structure and formation energy", "method": {"name": "r²SCAN", "program": "our DFT code", "known_error": "On alloys and other crystals with few anions or none in our tests, it missed measured formation enthalpies by 0.05 eV per atom and volumes by 1.5% on average. Its competing phases and elements may have used any of our builds. Put on one zero, their energies agreed within 0.13 meV per atom in nine of ten, but about one magnetic run in fifty ended in another state."}, "notes": ["A learned potential took the relaxation's first steps, and DFT finished it. No distortion of lower symmetry was looked for, except any that an order of spins or orbitals brings, so the crystal may be unstable against one.", "The values with spin–orbit coupling rest on a further run, with no atom moved. All the others leave it out. In our tests on six compounds, our DFT code and VASP differed by 0.01 eV per atom on average in the coupling's effect on the formation energy.", "The hull is built from a list of measured and predicted phases of these elements, in the same method. Most of those were relaxed by a learned potential and then loosely by DFT, which in a few left the potential's cell as it was.", "In our tests the cohesive energies of 22 transition metals missed by 0.4 eV per atom on average, and a compound carries its elements' errors in proportion.", "The states at the Fermi level are averaged over about 0.1 eV.", "A label such as Ir1 counts that element's sites, in the structure's order.", "The formation energy is relative to hcp Y (ferromagnetic in r²SCAN, unlike the real metal; the moments lower that metal by about 40 meV per Y atom), hcp Mg, fcc Ir and diamond Ge.", "Our list of phases has no other structure of this formula, so none was compared."], "structure": {"cell": {"a": 4.093, "c": 10.723}, "sites": [["Y", "2g", 0, 0.5, 0.2588], ["Mg", "1a", 0, 0, 0], ["Ir", "1c", 0.5, 0.5, 0.5], ["Ir", "1d", 0, 0, 0.5], ["Ir", "2g", 0, 0.5, 0.8532], ["Ge", "1b", 0.5, 0.5, 0], ["Ge", "2g", 0, 0.5, 0.6277]], "relaxed_in": "r²SCAN", "before_relaxation": {"source": "a calculated one from the Alexandria database", "space_group": "P-4m2", "cell": {"a": 4.111, "c": 10.878}, "sites": [["Y", "2g", 0, 0.5, 0.2615], ["Mg", "1a", 0, 0, 0], ["Ir", "1c", 0.5, 0.5, 0.5], ["Ir", "1d", 0, 0, 0.5], ["Ir", "2g", 0, 0.5, 0.8526], ["Ge", "1b", 0.5, 0.5, 0], ["Ge", "2g", 0, 0.5, 0.6281]]}}, "values": {"formation_energy_eV_per_atom": -0.803, "energy_above_hull_meV_per_atom": 52, "cohesive_energy_eV_per_atom": 5.81, "band_gap_eV": 0.0, "states_at_fermi_level_per_eV_per_atom": 0.5, "unenhanced_sommerfeld_coefficient_mJ_per_K2_per_mol_of_atoms": 1.17, "density_g_per_cm3": 10.99, "volume_Å3_per_atom": 17.96, "magnetic_order": "none", "formation_energy_with_spin_orbit_eV_per_atom": -0.786, "band_gap_with_spin_orbit_eV": 0.0, "states_at_fermi_level_with_spin_orbit_per_eV_per_atom": 0.51, "dimensions_of_bonding": 3, "is_polar": false, "nearest_neighbours_Å": {"Ir–Ge": 2.42, "Mg–Ir": 2.58, "Y–Ir": 3.13}, "neighbours": {"Y": "8 Ir (4 at 3.13 and 4 at 3.30 Å), 6 Ge (4 at 3.14 and 2 at 3.45 Å) and 2 Mg at 3.45 Å [1 more Ge at 3.96 Å]", "Mg": "4 Ir at 2.58 Å, 4 Ge at 2.89 Å and 4 Y at 3.45 Å [distorted cuboctahedron]", "Ir1 and Ir2": "4 Ge at 2.46 Å, 4 Ir at 2.89 Å and 4 Y at 3.30 Å", "Ir3": "3 Ge (1 at 2.42 and 2 at 2.58 Å), 2 Mg at 2.58 Å and 4 Y at 3.13 Å", "Ge1": "4 Ir at 2.58 Å, 4 Mg at 2.89 Å and 4 Y at 3.45 Å [distorted cuboctahedron]", "Ge2": "5 Ir (1 at 2.42 and 4 at 2.46 Å) and 4 Y at 3.14 Å"}, "shortest_distances_of_other_pairs_Å": {"Ge–Ge": 3.98}, "lowest_mixture_of_other_formulas": [{"formula": "Y4Ir7Ge6", "space_group": "Im-3m", "share_of_atoms": 0.756, "formation_energy_eV_per_atom": -0.942, "structure_is_by_analogy": true}, {"formula": "Mg2IrGe", "space_group": "P6_3/mmc", "share_of_atoms": 0.133, "formation_energy_eV_per_atom": -0.527, "structure_is_from": "OQMD"}, {"formula": "YIr2", "space_group": "Fd-3m", "share_of_atoms": 0.067, "formation_energy_eV_per_atom": -0.872, "structure_is_from": "the Materials Project"}, {"formula": "Mg3Ir", "space_group": "P6_3cm", "share_of_atoms": 0.044, "formation_energy_eV_per_atom": -0.35, "structure_is_from": "the Materials Project"}], "energy_above_that_mixture_meV_per_atom": 52}, "notes_on_the_results": {"notes": ["No lower state came from starting with parallel or opposed spins."]}, "run_times": {"relaxation_and_ground_state": ["The learned potential PET-MAD, first guess at the structure, which DFT may not use (10 atoms): 13 s on 4 vCPUs (Intel Xeon).", "Our DFT code, r²SCAN single point, 9 runs (10 atoms): from 9 s (64 k-points, spin-polarised) to 32 s (196 k-points, spin-polarised, light settings) on 4 vCPUs, summing to 2.8 min.", "Our DFT code, r²SCAN single point, 3 runs (20 atoms, spin-polarised, light settings): from 11 s to 33 s (both of those: 98 k-points) on 16 vCPUs (AMD EPYC), summing to 66 s.", "Our DFT code, r²SCAN relaxation (10 atoms, 256 k-points, 6 steps): 11 s on 16 vCPUs (AMD EPYC).", "Our DFT code, r²SCAN single point with band energies (10 atoms, 256 k-points, bands at 126 k-points): 13 s on 16 vCPUs (AMD EPYC).", "Our DFT code, r²SCAN single point with density of states (10 atoms, 147 k-points, 1,176-point k-mesh for the density of states): 22 s on 4 vCPUs (Intel Xeon).", "Our DFT code, r²SCAN+SOC single point with density of states (10 atoms, 147 k-points, 1,176-point k-mesh for the density of states): 29 s on 16 vCPUs (AMD EPYC).", "Together these used 45 vCPU-minutes."]}}